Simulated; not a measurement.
{"material": "amorphous Zr₅₃Ta₃₅Y₁₂ oxide", "nominal_atomic_percent": {"O": 67.9, "Ta": 11.24, "Y": 3.85, "Zr": 17.01}, "how_its_cells_were_made": "The learned potential PET-MAD-S 1.6 cooled 6 melts of about 100 atoms (starting temperature 3800 to 4500 K) at 83 to 99 K/ps, with its pressure corrected to DFT's, to 45% of their starting temperature, and then to 300 K in a few ps. VASP, in r²SCAN+rVV10 without spin, then relaxed each glass's atoms and volume at 0 K. Springs kept the hot anions from pairing. So fast a quench leaves more disorder than a real glass has, and the composition may really crystallise or unmix.", "cells": 6, "density": {"method": "The volume that VASP's r²SCAN+rVV10 gave after the learned potential's quench.", "known_error": "It was 4% from the measured density (root mean square) in 45 oxide glasses and dense films.", "g_per_cm3": 6.37}, "thermal_conductivity": {"method": "Calculated by the harmonic theory of Allen and Feldman, in r²SCAN+rVV10 without spin, by our plane-wave PAW DFT code. That relaxed each cell's atoms again at its volume, to 0.003 eV/Å, and found its force constants by perturbation theory, at 500 eV and Γ. They were interpolated to 4×4×4 wavevectors, with the long-ranged forces of the Born charges. A mode's diffusivity sums its couplings to the others by the heat flux, and we gave that sum's delta function a Gaussian's standard deviation of 1.1 to 1.2 meV, which is four spacings of the lower half of the modes. The modes have Bose–Einstein statistics, and the structure is frozen at every temperature. Anharmonicity, the long free paths of sound waves, any electrons' heat and a film's interfaces are left out.", "known_error": "It usually reads low, and it failed its check on films. For about 55 bulk oxide glasses at room temperature, it gave a median 0.8 of the measured value, and 0.65 to 1.1 for eight in ten. About a quarter of those were measured as diffusivities, which we multiplied by our own heat capacities. For 19 oxide and nitride films the median was 0.8 too, but that range was 0.5 to 1.6, and it predicted the changes between one laboratory's films no better than assuming none. In–Zn and In–Ga–Zn oxides read 0.45 to 0.75, and no oxide of Hf or Zr could be checked. Other temperatures are nearly unchecked, and the cold values can be much lower still, as Si₃N₄'s was at 100 K.", "numerical_tests": "In tests on three to fourteen oxide cells each, other k-points, a higher cutoff or HSE06 moved the value at 300 K by under 2%. Twice the atoms moved Al₂O₃'s by 2%, and SiO₂'s by −1 ± 8%. VASP's force constants, with our own sum, agreed within 3% in two cells.", "cautions": ["Some of these results are doubtful; see the notes after them."], "at_300_k_w_per_m_k": 0.861, "its_standard_error_over_the_cells": 0.01, "by_cell_at_300_k_w_per_m_k": {"1": 0.817, "2": 0.897, "3": 0.838, "4": 0.847, "5": 0.881, "6": 0.883}, "thermal_diffusivity_at_300_k_mm2_per_s": 0.361, "by_temperature_w_per_m_k": {"100 K": 0.421, "150 K": 0.588, "200 K": 0.71, "250 K": 0.798, "300 K": 0.861, "400 K": 0.939, "500 K": 0.984, "600 K": 1.01}, "notes_on_the_results": {"cautions": ["In cell 6, some interpolated modes away from Γ are imaginary, and are left out."]}}, "minimum_thermal_conductivity": {"method": "Cahill and Pohl's formula, for comparison, with the speeds of sound from Voigt's averages of VASP's r²SCAN+rVV10 elastic constants. For those a learned potential proposed how the ions follow a strain.", "known_error": "For about 75 oxides and nitrides, the value at 300 K was a median 1.0 times the measured one, and 0.7 to 1.6 for eight in ten. Such cells' Young's moduli average about a fifth under the measured ones, so the speeds are probably a tenth low.", "longitudinal_and_transverse_speeds_km_per_s": [4.85, 2.61], "at_300_k_w_per_m_k": 0.91, "at_high_temperature_w_per_m_k": 1.0}, "thermodynamics": {"method": "Our harmonic sums over the same r²SCAN+rVV10 modes of our DFT code, at constant volume.", "known_error": "They weren't checked against measurements. They leave out anharmonicity, expansion, the glass transition and the configurational entropy.", "heat_capacity_j_per_g_k": {"100 K": 0.153, "150 K": 0.233, "200 K": 0.295, "250 K": 0.341, "300 K": 0.375, "400 K": 0.418, "500 K": 0.443, "600 K": 0.458}, "vibrational_entropy_at_300_k_j_per_k_and_mole_of_atoms": 19.6, "zero_point_energy_mev_per_atom": 69.1}, "vibrations": {"method": "Our sums over the same harmonic r²SCAN+rVV10 modes and Allen–Feldman diffusivities of our DFT code, with the cells pooled. A participation ratio is 1 where all atoms share a mode's energy equally.", "known_error": "They weren't checked against measurements. In four cells of various glasses, VASP's wavenumbers agreed within about 5 cm⁻¹ (root mean square). So small a cell describes the lowest band poorly, and overstates a localised mode's participation ratio.", "columns": ["per cent of the modes", "their mean diffusivity in mm²/s", "per cent of the conductivity at 300 K", "their mean participation ratio at Γ", "per cent of the infrared intensity at Γ, by the Born charges of every cell"], "by_wavenumber_per_cm": {"0 to 50": [1.6, 0.925, 5.6, 0.23, 0.2], "50 to 100": [6.8, 0.537, 13.4, 0.25, 0.6], "100 to 150": [8.8, 0.432, 13.6, 0.31, 1.4], "150 to 200": [9.2, 0.39, 12.5, 0.37, 3.2], "200 to 250": [9.0, 0.346, 10.5, 0.41, 5.6], "250 to 300": [8.7, 0.31, 8.6, 0.4, 9.2], "300 to 350": [7.5, 0.298, 6.8, 0.4, 13.0], "350 to 400": [7.2, 0.306, 6.2, 0.38, 12.5], "400 to 450": [7.0, 0.292, 5.4, 0.36, 9.3], "450 to 500": [6.7, 0.276, 4.5, 0.31, 10.1], "500 to 550": [5.3, 0.274, 3.3, 0.29, 8.5], "550 to 600": [5.0, 0.282, 2.9, 0.26, 8.6], "600 to 650": [4.2, 0.301, 2.3, 0.26, 5.8], "650 to 700": [3.3, 0.313, 1.7, 0.24, 4.1], "700 to 750": [2.5, 0.331, 1.2, 0.24, 2.2], "750 to 800": [2.4, 0.272, 0.9, 0.22, 2.0], "800 to 850": [2.1, 0.179, 0.4, 0.14, 1.6], "850 to 900": [1.5, 0.11, 0.2, 0.08, 1.3], "900 to 950": [0.8, 0.076, 0.1, 0.06, 0.6], "950 to 1000": [0.1, 0.02, 0.0, 0.05, 0.0]}}, "dielectric_response": {"method": "Perturbation theory in r²SCAN+rVV10 by our DFT code, on a shifted 2×2×2 mesh, with the ions' part from the harmonic modes at Γ. One soft mode can dominate that part in a cell, so these are medians over every cell.", "known_error": "These weren't themselves checked against measurements. In 356 oxide cells both constants were a median 2% above those of a method in VASP, whose static constant erred by about 25% against measured oxides. That one was 1.6 to 1.8 times too high for five of nine films with much La or Zr, and only 0.4 to 0.6 of the four highest measured constants, those of Nb₂O₅, SrTa₂O₆, LaLuO₃ and a bismuth borate.", "electronic_dielectric_constant": 4.43, "static_dielectric_constant": 20.2, "mean_born_charges_e": {"O": -2.5, "Ta": 5.85, "Y": 4.05, "Zr": 5.2}}, "run_times": ["r²SCAN+rVV10 relaxation, perturbation theory with a field and Allen–Feldman sums in our DFT code, 6 runs (96 to 103 atoms): 491 to 616 s each on 16 vCPUs (AMD EPYC)."]}